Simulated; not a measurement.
{"formula": "SrAl2Cl8", "space_group": "P2/c", "property": "lattice thermal conductivity", "of": {"temperature_K": 600}, "method": {"name": "the phonons' Boltzmann equation with three-phonon, four-phonon and isotope scattering, and wave-like tunnelling between branches, on forces from r²SCAN+rVV10", "program": "The DFT code, phono3py 4.13 and FourPhonon 1.3, with our own scripts for the force constants", "known_error": "In our tests near 300 K, some in PBEsol, crystals that were too anharmonic for this method or had imaginary modes came out at 0.3 to 4 times the measured value."}, "notes": ["The crystal is taken as perfectly ordered, and any mixing of its elements on one kind of site, as in a solid solution, would usually lower the conductivity, and greatly if their masses differ widely.", "An element's sites are numbered in the order in which the structure lists them.", "Wavevectors q are in the reciprocal axes of the conventional cell.", "The remaining notes are on the crystal's structure and ground state.", "The gap of a halide in r²SCAN+rVV10 is typically 25 to 35% too narrow, by our tests."], "caution": "Some of these results are doubtful; see the notes after them.", "values": {"conductivity_W_per_m_K": null}, "structure": {"cell": {"a": 6.709, "b": 6.959, "c": 12.832, "beta": 92.23}, "sites": [["Sr", "2e", 0, 0.1703, 0.25], ["Al", "4g", 0.182, 0.2564, 0.9139], ["Cl", "4g", 0.1222, 0.171, 0.6175], ["Cl", "4g", 0.2654, 0.4935, 0.3279], ["Cl", "4g", 0.235, 0.3273, 0.0754], ["Cl", "4g", 0.3521, 0.0107, 0.8676]], "relaxed_in": "r²SCAN+rVV10", "starting_structure": "a calculated one from the Materials Project"}, "ground_state": {"method": "r²SCAN+rVV10", "program": "dft", "energy_above_hull_meV_per_atom": 0, "magnetic_order": "none"}, "notes_on_the_results": {"notes": ["The conductivity isn't settled, since at 600 K the calculated widths of its phonons are on average 11.5% of their frequencies, and we trust this perturbation theory only up to 8%. Without four-phonon scattering, whose calculated rates are unsure once they are so high, the mean width would be 6.8%. The fitted force constants give no imaginary phonon.", "Much of the heat would pass by tunnelling between modes, which this method overestimates in a crystal of weakly bound layers, chains or molecules. The solution itself came to 0.43 W/(m K), as a mean over directions. That and the figures below may be far off, and count as no values. In our tests, crystals that were too anharmonic mostly came out at 0.4 to 0.9 times their measured conductivities, but CuI at 4 times. The force constants were fitted to the forces in 70 randomly displaced supercells, with Born charges found by perturbation theory with r²SCAN.", "By direction, the solution came to 0.25 W/(m K) along a, 0.55 along b and 0.49 along c. The lowest isn't settled, since much of it is tunnelling between modes, which this method overestimates across weakly bound layers or chains.", "The heat capacity is 1.48 MJ/(m³ K). In displacements as large as classical thermal motion's, the cubic forces are 28% of the harmonic ones. The strongest bonds set that figure, which says little of a loosely held atom. Over all the modes, most of which carry little heat, the phonons' widths are on average 11.5% of their frequencies, and would be 6.8% without four-phonon scattering. Four-phonon collisions make 32% of the scattering of those that carry the heat.", "Half of the heat is carried by phonons below 29 cm⁻¹, and nine tenths below 109, in a spectrum that reaches 542 and whose widest gap runs from 217 to 346. Half is carried by free paths of over 3.6 nm, in modes that hold 0.84% of the heat capacity. Half is carried by phonons that are faster than 1.7 km/s, and half by those that live longer than 2.0 ps. These medians follow whichever modes still carry the heat, so more scattering can raise them.", "By frequency, in steps of 25 cm⁻¹ from zero, the shares of the heat are 40, 38, 7, 4, 3, 2, 1, 1 and 0%, with 5% above 225. By branch, counted from the lowest at each wavevector, the first 6 carry 23, 26, 21, 5, 4 and 2%, and the other 60 together 20%.", "These are the 8 modes with the largest shares of the heat on this mesh of 315 wavevectors, each with its number of equivalent wavevectors, its frequency, speed and lifetime, and their joint share: branch 3 at q = (0, 1/7, 0), ×2, 29 cm⁻¹, 4.0 km/s, 4.0 ps, 3.4%; branch 3 at q = (1/9, 1/7, 0), ×4, 29 cm⁻¹, 3.7 km/s, 2.8 ps, 3.2%; branch 3 at q = (0, 0, 1/5), ×2, 20 cm⁻¹, 3.5 km/s, 5.1 ps, 2.4%; branch 2 at q = (1/9, 0, 0), ×2, 8 cm⁻¹, 1.7 km/s, 19 ps, 2.2%; branch 2 at q = (0, 0, 1/5), ×2, 10 cm⁻¹, 1.9 km/s, 15 ps, 2.1%; branch 3 at q = (1/9, 0, 0), ×2, 14 cm⁻¹, 2.6 km/s, 6.9 ps, 1.9%; branch 1 at q = (0, 0, 1/5), ×2, 8 cm⁻¹, 1.7 km/s, 18 ps, 1.9%; branch 2 at q = (0, 1/7, 0), ×2, 14 cm⁻¹, 2.1 km/s, 8.1 ps, 1.9%. The modes nearest Γ also stand for the longer waves that the mesh misses, so their shares, and those of the lowest frequencies, depend on the mesh. The four-phonon rates are sampled at random, so the lifetime and share of a mode that is scattered mostly that way can be far off.", "It would be 28% higher without four-phonon scattering, the same with one isotope of each element, and the same by relaxation times, which treat every collision as resisting the flow. Tunnelling between modes gives 58% of it, or 0.25 W/(m K), which is left out of the shares of the heat above. Our own correction for the longest sound waves, which phono3py's mesh samples poorly, gives 6% of the conductivity. In grains of 100 nm, whose walls scatter every phonon, it is 0.42 W/(m K), or 98% as much. That includes 0.25 W/(m K) of tunnelling, which was calculated again with the walls' scattering added to the modes' widths. Of the heat in those grains, tunnelling aside, half is carried below 30 cm⁻¹ and nine tenths below 115, and the lowest three branches carry 67%. Tunnelling isn't calculated again for the mean values without four-phonon scattering and with one isotope of each element, but is held at 0.25 W/(m K).", "By the fitted force constants, the lowest optical mode at Γ is 36 cm⁻¹, with 74% of its kinetic energy on Cl (33% on Cl2 and 17% on Cl4) and 20% on Sr; and the lowest mode of the waves that double the cell, at q = (1/2, 0, 0), is 19 cm⁻¹, moving the atoms mostly along b, with 64% of its kinetic energy on Cl (17% on Cl2 and 17% on Cl4), 24% on Sr and 12% on Al. Under 40 cm⁻¹ the fit can be off by tens of cm⁻¹, and can hide a weak instability. A mode can be low because its atoms are heavy, so these shares needn't show which atom is held most loosely.", "At 600 K its phonons are strongly damped. Heat then also shifts their frequencies, which is left out, and can change the value by a third or more.", "A separate calculation of its harmonic spectrum, by frozen waves, found no imaginary mode at its own wavevectors."]}, "run_times": {"this_property": ["Drawing of randomly displaced supercells: 2 s on 4 vCPUs (AMD EPYC).", "r²SCAN+rVV10 single point, 74 runs: from 6 s (66 atoms, 2 k-points) to 29 s (110 atoms, 6 k-points) on 16 vCPUs, summing to 15 min.", "r²SCAN DFPT permittivity and Born charges with their ground state (22 atoms, 18 k-points, further k-points of its own for the field's response): 21 s on 16 vCPUs (AMD EPYC).", "phono3py and FourPhonon, phonon Boltzmann transport with three-phonon scattering and randomly sampled four-phonon processes, after a fit of force constants to given forces (22 atoms, 315 three-phonon q-points): 7.2 min on 16 vCPUs (AMD EPYC).", "Together these used 6.0 vCPU-hours."]}}